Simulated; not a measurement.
{"formula": "HfPtAl", "space_group": "P-62m", "property": "phonon-limited electrical resistivity", "method": {"name": "Harmonic phonons and their coupling to the electrons by linear response in r²SCAN, without spin–orbit coupling, and then the Boltzmann equation, whose result our own script scales to the converged plasma energy", "program": "dft", "known_error": "In our tests it gave 0.35 to 1.6 times the measured resistivities of 37 compounds, and typically 0.85 times."}, "notes": ["The mesh of phonons stands for a supercell 12 Å wide. The electrons' smearing of 0.4 eV, with which the phonons were calculated, can hide a weak charge-density wave. For the sums over the Fermi surface, the phonons and their coupling were interpolated onto a much denser mesh.", "The resistivity that is given without an axis is the inverse of the conductivity's mean over directions, the mean free path is a mean too, and the plasma energy a root mean square.", "In our tests on 20 superconductors, λ in r²SCAN was typically 1.5 times the value inferred from experiment."], "caution": "Some of these results are doubtful; see the notes after them.", "values": {"resistivity_300K_microohm_cm": 63, "resistivity_by_axis_300K_microohm_cm": {"a": 110, "c": 33}, "resistivity_rise_300K_percent_per_K": 0.35, "resistivity_77K_microohm_cm": 12, "resistivity_of_8nm_wire_along_best_of_three_axes_300K_microohm_cm": 39, "current_weighted_mean_free_path_300K_nm": 3.1, "drude_lifetime_300K_fs": 6.2, "electronic_thermal_conductivity_by_wiedemann_franz_300K_W_per_m_K": 12, "plasma_energy_eV": 3.5, "plasma_energy_by_axis_eV": {"a": 2.7, "c": 4.8}, "root_mean_square_fermi_speed_1e6_m_per_s": 0.34, "states_of_both_spins_at_fermi_level_per_eV_per_atom": 0.74, "electron_phonon_coupling_lambda": 0.73, "transport_electron_phonon_coupling": 0.71, "phonon_energy_below_which_half_of_the_transport_coupling_lies_meV": 12, "phonon_energy_below_which_half_of_the_resistivity_at_77K_lies_meV": 12}, "structure": {"cell": {"a": 6.726, "c": 3.996}, "sites": [["Hf", "3f", 0.416, 0, 0], ["Pt", "1a", 0, 0, 0], ["Pt", "2d", "1/3", "2/3", 0.5], ["Al", "3g", 0.7523, 0, 0.5]], "relaxed_in": "r²SCAN", "starting_structure": "a calculated one from the Materials Project"}, "ground_state": {"method": "r²SCAN", "program": "dft", "energy_above_hull_meV_per_atom": 9, "magnetic_order": "none"}, "notes_on_the_results": {"notes": ["A separate calculation in PBEsol, with spin–orbit coupling, gave 98 μΩ cm at 300 K, so either value may be well off.", "The density of states is averaged over much less than 0.1 eV, and a mean over that range differs from it.", "In μΩ cm, the resistivity is 1207 times the transport coupling, λ_tr, over the square of the plasma energy in eV, times 0.97 for how fully 300 K excites the phonons, and times 0.95 for the rest: the current favours the states that scatter least, and the bands change within kT of the Fermi level. The rise with temperature and the value at 77 K are by Ziman's formula, which at 77 K lay 10 to 80% above the full Boltzmann equation in our tests.", "The wire is a square one along c, the best of three directions at right angles, whose walls scatter every electron diffusely. Wires in other directions may differ: in our two tests on cubic metals, they gave up to 7% more in NiAl, and about twice as much in ReO₃.", "The mean free path isn't scaled to the converged plasma energy, and its convergence with the mesh for the Fermi surface wasn't checked. With an eighth of the points on the mesh for the Fermi surface, the resistivity comes out within 1%, and the wire's differs by under 1%. The full mesh's density of states is within 3% of the converged one. The phonons' own mesh wasn't refined. At q = (0, 0, 0.5) and q = (0.5, 0, 0.5) in the reciprocal axes of the cell that is given, where a distortion would double the primitive cell, the phonons are merely interpolated, so an instability there could be missed.", "The Fermi level lies on a narrow peak, where the density of states is 29% above its mean over about 0.2 eV either way. The smeared phonons don't feel that peak, and scattering would wash it out, so λ may be too high. Spin–orbit coupling is left out, which may matter with Pt.", "The remaining notes are on the crystal's structure and ground state.", "The crystal lies 9 meV per atom above another structure of this formula, one from the Materials Project in space group P-62c."]}, "run_times": {"this_property": ["r²SCAN single point, 2 runs (9 atoms): 8 s (96 k-points) and 15 s (768 k-points) on 4 vCPUs.", "r²SCAN relaxation (9 atoms, 360 k-points, 6 steps): 36 s on 4 vCPUs (Intel Xeon Platinum 8375C).", "r²SCAN DFPT electron–phonon coupling with its ground state, Boltzmann resistivity and Eliashberg equations (9 atoms, 324 k-points, 12-point q-mesh, 6,144-point fine k- and q-mesh): 17 min on 60 vCPUs (Intel Xeon).", "Together these used 17 vCPU-hours."]}}